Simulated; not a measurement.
{"formula": "VCrPd", "space_group": "P4/nmm", "property": "magnetic ground state among collinear orders", "method": {"name": "r²SCAN", "program": "dft", "known_error": "On metals of V to Ni other than oxides and halides in our tests, it told rightly whether a magnet has a net moment or is an antiferromagnet in 82 of 96, made strong magnets' net moments 14% too large on average, and gave moments to 13 of 22 that have no magnetic order. Its competing phases and elements may have used any of our builds. Put on one zero, their energies agreed within 0.13 meV per atom in nine of ten, but about one magnetic run in fifty ended in another state."}, "notes": ["The moments are spins alone, and a site's is that within a sphere whose radius is about 0.4 of its atom's shortest bond.", "r²SCAN puts the magnetic metals Cr, Fe and Co too low in energy beside many of their compounds, so one that has been made can seem unstable, most of all where that element is among its competing phases.", "Plain r²SCAN's moments in the antiferromagnetic metals that we tested were about right where the measured ones are large, but 1 to 2 μB too high where those are about 2 μB or less. Plain r²SCAN also gives moments, small or large, to many metals that have no magnetic order."], "caution": "Some of these results are doubtful; see the notes after them.", "values": {"magnetic_order": "antiferromagnetic", "kind_of_order_is_decided_in_this_method": true, "net_moment_μB_per_formula_unit": 0.0, "site_moments_μB": {"V": [1.37, -1.37], "Cr": [2.31, -2.31], "Pd": [0.06, -0.06]}, "list_of_orders": [{"order": "the ground state's order (spins opposed in all of the Cr–Cr pairs at 2.55 Å, all of the Cr–V pairs at 2.60 Å and all of the V–V pairs at 5.35 Å)", "energy_meV_per_magnetic_atom": -174}, {"order": "spins opposed in all of the Cr–Cr pairs at 2.55 Å, all of the Cr–V pairs at 2.60 Å and none of the V–V pairs at 5.35 Å", "energy_meV_per_magnetic_atom": -163}, {"order": "spins opposed in none of the Cr–Cr pairs at 2.55 Å, all of the Cr–V pairs at 2.60 Å and all of the V–V pairs at 5.35 Å (0.6 μB on V and 0.2 μB on Cr)", "energy_meV_per_magnetic_atom": -1.1}, {"order": "parallel spins (0.4 μB on V and 0.2 μB on Cr)", "energy_meV_per_magnetic_atom": 0}]}, "structure": {"origin_choice": 2, "cell": {"a": 2.975, "c": 9.434}, "sites": [["V", "2c", 0.25, 0.25, 0.2392], ["Cr", "2c", 0.25, 0.25, 0.9232], ["Pd", "2c", 0.25, 0.25, 0.6034]], "relaxed_in": "r²SCAN", "starting_structure": "a calculated one from the Alexandria database"}, "ground_state": {"method": "r²SCAN", "program": "dft", "energy_above_hull_meV_per_atom": 66}, "notes_on_the_results": {"notes": ["By their coarse meshes of k-points, the list's energies can be several meV off.", "Spins are opposed in all of the Cr–Cr pairs at 2.55 Å and in all of the Cr–V pairs at 2.60 Å. The spins form alternating (100) layers, 1.5 Å apart.", "This is the lowest state found from 27 collinear starts. The list's distances and energies, per V or Cr atom, are from rougher runs with fewer k-points, on one structure close to the final one. With the two compared states relaxed and with the full k-points, this state lies 98 meV per V or Cr atom below the state without moments."]}}